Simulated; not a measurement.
{"formula": "C17H15N3O3", "space_group": "Cc", "property": "band gap", "method": {"name": "HSE06, without phonons or spin–orbit coupling, but for the values that name the coupling", "program": "dft", "known_error": ""}, "notes": ["Coordinates of k are in the reciprocal axes of the conventional cell."], "structure": {"cell": {"a": 6.46, "b": 11.925, "c": 18.202, "beta": 97.06}, "sites": [["C", "4a", 0, 0.0267, 0], ["C", "4a", 0.0232, 0.0702, 0.4593], ["C", "4a", 0.0375, 0.0928, 0.1891], ["C", "4a", 0.0567, 0.1221, 0.2696], ["C", "4a", 0.0565, 0.4296, 0.1694], ["C", "4a", 0.1134, 0.2204, 0.7775], ["C", "4a", 0.1087, 0.4389, 0.2455], ["C", "4a", 0.1307, 0.4763, 0.4607], ["C", "4a", 0.1537, 0.427, 0.9197], ["C", "4a", 0.1846, 0.3695, 0.1277], ["C", "4a", 0.2009, 0.1968, 0.8566], ["C", "4a", 0.2898, 0.3892, 0.2797], ["C", "4a", 0.3037, 0.4255, 0.5004], ["C", "4a", 0.3511, 0.3796, 0.9184], ["C", "4a", 0.3664, 0.3227, 0.1626], ["C", "4a", 0.3836, 0.2802, 0.8695], ["C", "4a", 0.4257, 0.33, 0.2393], ["H", "4a", 0.0313, 0.2606, 0.3891], ["H", "4a", -0.023, 0.4408, 0.4627], ["H", "4a", 0.0682, 0.1672, 0.1572], ["H", "4a", 0.0086, 0.4862, 0.2779], ["H", "4a", 0.0169, 0.3903, 0.8881], ["H", "4a", 0.0874, 0.2094, 0.8955], ["H", "4a", 0.135, 0.0649, 0.0316], ["H", "4a", 0.1762, 0.1071, 0.4584], ["H", "4a", 0.1477, 0.3612, 0.0683], ["H", "4a", 0.1521, 0.0287, 0.1812], ["H", "4a", 0.2512, 0.1092, 0.8617], ["H", "4a", 0.2839, 0.3505, 0.5324], ["H", "4a", 0.3286, 0.3968, 0.3392], ["H", "4a", 0.3813, 0.4356, 0.6685], ["H", "4a", 0.4179, 0.0308, 0.6417], ["O", "4a", 0.1632, 0.1869, 0.604], ["O", "4a", 0.2094, 0.0987, 0.3142], ["O", "4a", 0.4247, 0.1867, 0.0779], ["N", "4a", 0.2264, 0.2884, 0.7443], ["N", "4a", 0.3941, 0.3199, 0.7924], ["N", "4a", 0.4976, 0.269, 0.1123]], "relaxed_in": "r²SCAN+rVV10", "starting_structure": "a measured one from the Crystallography Open Database"}, "values": {"band_gap_eV": 3.07, "gap_type": "direct", "valence_top_at": "zone-boundary point k = (0, 1, 0)", "conduction_bottom_at": "zone-boundary point k = (0, 1, 0)", "least_direct_gap_eV": 3.07, "band_gap_with_spin_orbit_eV": 3.07}, "ground_state": {"method": "r²SCAN+rVV10", "program": "dft", "energy_above_hull_meV_per_atom": 305, "band_gap_eV": 2.15, "magnetic_order": "none"}, "notes_on_the_results": {"notes": ["The valence bands are as high at a point near k = (0, 0.4, 0), to within 0.01 eV.", "Spin–orbit coupling doesn't change the gap in r²SCAN on this structure, and so is taken not to change HSE06's.", "The remaining notes are on the crystal's structure and ground state.", "Its volume ends 7% smaller than in the measured structure from which it began. The calculation leaves out thermal and zero-point expansion."]}, "run_times": {"this_property": ["HSE06 single point with band energies (76 atoms, 12 k-points, bands at 4 k-points): 68 s on 32 vCPUs (Intel Xeon).", "r²SCAN single point, 2 runs (76 atoms): 13 s (12 k-points) and 52 s (75 k-points) on 16 vCPUs (Intel Xeon).", "r²SCAN single point with band energies, 2 runs (76 atoms, 12 k-points): 23 s (bands at 20 k-points) and 44 s (bands at 38 k-points) on 16 vCPUs (Intel Xeon).", "r²SCAN+SOC single point with band energies (76 atoms, 12 k-points, with a search for the band edges over many further k-points): 4.4 min on 16 vCPUs (Intel Xeon).", "Together these used 2.4 vCPU-hours.", "Of these, the runs added for a study of the band edges with spin–orbit coupling (methods run: r²SCAN, r²SCAN+SOC) used 1.8 vCPU-hours.", "A calculation may also rest on runs that weren't added for it."]}}